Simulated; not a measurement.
{"material": "P6₃/mmc RhTe(10-10) on Pbcn V₂C(110)", "family": "joints between two conductors", "design": {"substrate": "V2C", "film": "RhTe", "fit": 1}, "method": "One abrupt interface between two stoichiometric slabs in vacuum, at 0 K, with the film strained to the substrate. Indices are on the axes of each space group's standard setting. Each crystal was relaxed beforehand in r²SCAN+rVV10 in VASP. The learned potential PET-MAD ranked its faces and endings, and with D3 chose the arrangement, and but for magnetic metals and some other magnets set the film's thinning and inner displacements and each slab's far face, which DFT holds as they are. r²SCAN+rVV10 in our DFT code (PAW, 480 eV, dipole correction) relaxed up to 6 Å on each side of the interface, and the same atoms of each slab alone, for up to three pairs of endings. The values are those of the pair with the highest work of separation less the cost of its two cuts, which is the potential's less what the bare slabs gain in DFT.", "check_against_measurements": {"summary": "The works were compared with published values for 30 pairs. The 6 pairs of solid elements, whose values rest on estimated surface energies, were 0.27 J/m² off (root mean square), but the 24 of a metal on a carbide, nitride or boride, mostly measured as liquid drops and then raised by 28% (the median by which the solid metals' calculated surface energies exceed their liquids' measured surface tensions), were 1.3 J/m² too high on average, and their differences hardly beat predicting none (1.15 against 1.26 J/m²). The work functions of 41 faces, nearly all of elements, were 0.31 eV off, and 0.11 eV too low on average. Works between other compounds, and the distance, are unchecked. About a fifth of the library was added after this comparison: most of its magnets, ordered alloys and semimetals, every crystal of over 24 atoms, and those with Pr, Nd or a noble gas.", "properties": {"work of separation": {"bar": "missed, with an error in a change of 1.18 J/m², against a bar of 0.45 and 1.44 for predicting no change", "least_change_taken_as_resolved": "1.45 J/m²"}, "contact potential": {"bar": "missed, with an error in a change of 0.41 eV, against a bar of 0.30 and 0.82 for predicting no change", "least_change_taken_as_resolved": "0.45 eV"}}}, "warnings": ["Nothing tests how far the two crystals would react in time, or whether this interface could be grown. Other faces, endings or oxygen contents can give very different values."], "caution": "Some of these results are doubtful; see the notes after them.", "substrate": {"formula": "V2C", "space_group": "Pbcn", "lattice_lengths_A": [4.504, 5.737, 4.997], "face": "(110)", "cells_in_the_ending": 1, "outer_planes_before_relaxing": "V₂, V₂ at 0.9 Å, V₂C₂ at 1.7 Å, V₂C₂ at 2.7 Å", "on_the_relaxed_bare_face": "each element's outermost atom lies at a depth of 0.0 Å for V and 1.4 Å for C", "bare_work_function_eV": 3.81}, "film": {"formula": "RhTe", "space_group": "P6_3/mmc", "lattice_lengths_A": [4.006, 4.006, 5.693], "face": "(10-10)", "cells_in_the_ending": 1, "outer_planes_before_relaxing": "Te, Rh₂ at 1.2 Å, Te at 2.3 Å", "on_the_relaxed_bare_face": "each element's outermost atom lies at a depth of 0.0 Å for Te and 1.2 Å for Rh", "note": "The lattice lengths are the unstrained crystal's, and the bare levels the strained film's.", "bare_work_function_eV": 4.79}, "fit": "3 cells of RhTe(10-10) on 2 of V₂C(110), with [1-21-3] along [1-10], in 72.9 Å² and 144 atoms; the film is strained by +4.8% and +1.7% in the plane and −3.5% along its normal", "values": {"work_of_separation_J_per_m2": 3.96, "shortest_distance_across_A": 2.42, "contact_potential_eV": 0.98}, "standard_errors": {}, "definitions": {"work_of_separation_J_per_m2": "The energy to part the interface into two relaxed slabs, with the film still strained.", "shortest_distance_across_A": "The shortest distance between an atom of the substrate and one of the film.", "contact_potential_eV": "The film's work function less the substrate's, on the bare faces that join."}, "search": ["the learned potential PET-MAD, with D3's dispersion, relaxed 30 placings of 3 pairs of endings, and has a work of separation of 4.05 J/m² for this one", "V₂C ends, before relaxing and in one cell of its face, in V₂, V₂ at 0.9 Å, V₂C₂ at 1.7 Å, V₂C₂ at 2.7 Å", "RhTe ends, before relaxing and in one cell of its face, in Te, Rh₂ at 1.2 Å, Te at 2.3 Å"], "other_endings": ["in the same DFT with V₂C ending in V₂, V₂C₂ at 0.9 Å, V₂C₂ at 1.8 Å, V₂ at 2.7 Å, which ranks 0.80 J/m² behind: contact potential +1.54 eV and work of separation 2.94 J/m², with a bare work function of 3.25 eV for V₂C and Rh–C nearest across (its joined cell's furthest atom, of Rh, moved 2.93 Å; less sure, for a rearranged joined cell)"], "bonding": "shortest distance across 2.42 Å (Rh–V, the film's atom first); contacts within 1.17 times their covalent radii and 0.7 Å of both atoms' shortest: Rh–V 27.4 per nm² at 2.42–3.12 Å, Te–V 24.7 per nm² at 2.66–3.09 Å", "structure": {"cell_A": [[0.0, 7.294, 0.0], [-9.994, 0.0, 0.0], [0.0, 0.0, 40.32]], "symbols": "V V C C C C V V V V V V V V C C C C V V V V V V V V C C C C V V V V V V V V C C C C V V V V V V V V C C C C V V V V V V V V C C C C V V V V V V V V C C C C V V V V V V V V C C C C V V V V V V Te Rh Rh Te Te Rh Rh Te Te Rh Rh Te Te Rh Rh Te Te Rh Rh Te Te Rh Rh Te Te Rh Rh Te Te Rh Rh Te Te Rh Rh Te Te Rh Rh Te Te Rh Rh Te Te Rh Rh Te", "substrate_atoms": 96, "positions_from_the_learned_potential_A": [[-1.99, 3.67, 7.14], [-0.5, 0.02, 7.14], [-1.13, 1.88, 7.02], [-1.37, 5.53, 7.02], [-3.76, 0.6, 7.81], [-3.73, 4.25, 7.81], [-2.96, 6.08, 7.98], [-4.54, 2.43, 7.98], [-2.11, 1.33, 8.68], [-0.39, 4.97, 8.68], [-2.85, 3.82, 9.65], [-4.64, 0.17, 9.65], [-2.13, 6.39, 10.46], [-0.36, 2.74, 10.46], [-1.23, 4.57, 10.51], [-1.26, 0.92, 10.51], [-3.74, 3.41, 11.41], [-3.75, 7.06, 11.41], [-2.88, 1.58, 11.44], [-4.62, 5.22, 11.44], [-2.12, 4.18, 12.28], [-0.38, 0.53, 12.28], [-2.88, 6.58, 13.16], [-4.62, 2.93, 13.16], [-2.12, 1.88, 13.99], [-0.38, 5.52, 13.99], [-1.25, 0.04, 14.05], [-1.25, 3.69, 14.05], [-3.75, 6.19, 14.93], [-3.74, 2.54, 14.93], [-2.88, 4.36, 14.98], [-4.62, 0.71, 14.97], [-2.12, 6.94, 15.8], [-0.38, 3.29, 15.8], [-2.91, 2.06, 16.7], [-4.61, 5.73, 16.72], [-2.13, 4.69, 17.55], [-0.39, 1.03, 17.55], [-1.28, 2.84, 17.54], [-1.24, 6.49, 17.57], [-3.81, 1.66, 18.51], [-3.77, 5.34, 18.47], [-2.89, 7.16, 18.46], [-4.6, 3.49, 18.5], [-2.16, 2.42, 19.22], [-0.36, 6.09, 19.31], [-3.1, 5.4, 20.32], [-4.61, 1.03, 20.33], [-6.99, 3.67, 7.14], [-5.5, 0.02, 7.14], [-6.13, 1.88, 7.02], [-6.36, 5.53, 7.02], [-8.76, 0.6, 7.81], [-8.73, 4.25, 7.81], [-7.95, 6.08, 7.98], [-9.53, 2.43, 7.98], [-7.11, 1.33, 8.68], [-5.38, 4.97, 8.68], [-7.85, 3.82, 9.65], [-9.64, 0.17, 9.65], [-7.13, 6.39, 10.46], [-5.36, 2.74, 10.46], [-6.23, 4.57, 10.51], [-6.26, 0.92, 10.51], [-8.74, 3.41, 11.41], [-8.75, 7.06, 11.41], [-7.88, 1.58, 11.44], [-9.61, 5.22, 11.44], [-7.12, 4.18, 12.28], [-5.38, 0.53, 12.28], [-7.87, 6.58, 13.16], [-9.62, 2.93, 13.16], [-7.12, 1.88, 13.99], [-5.38, 5.52, 13.99], [-6.25, 0.04, 14.05], [-6.25, 3.69, 14.05], [-8.75, 6.19, 14.93], [-8.74, 2.55, 14.93], [-7.87, 4.36, 14.98], [-9.61, 0.71, 14.98], [-7.12, 6.94, 15.79], [-5.37, 3.3, 15.8], [-7.88, 2.09, 16.69], [-9.59, 5.73, 16.72], [-7.11, 4.69, 17.54], [-5.4, 1.03, 17.53], [-6.23, 2.86, 17.54], [-6.25, 6.5, 17.54], [-8.76, 1.7, 18.45], [-8.72, 5.33, 18.51], [-7.88, 7.16, 18.47], [-9.61, 3.52, 18.42], [-7.11, 2.42, 19.25], [-5.43, 6.12, 19.34], [-8.02, 5.14, 20.4], [-9.35, 1.46, 20.33], [-4.48, 0.23, 33.3], [-6.93, 0.27, 32.12], [-5.37, 2.6, 32.12], [-6.15, 5.09, 31.28], [-6.15, 1.44, 29.95], [-8.65, 1.44, 28.96], [-6.98, 3.87, 28.96], [-4.48, 3.87, 27.86], [-4.48, 0.22, 26.67], [-7.02, 0.22, 25.59], [-5.3, 2.65, 25.55], [-6.11, 5.1, 24.53], [-6.19, 1.17, 23.3], [-5.21, 6.09, 22.01], [-3.66, 0.86, 22.72], [-5.59, 3.79, 20.97], [-7.81, 2.66, 33.3], [-0.27, 2.7, 32.12], [-8.7, 5.04, 32.12], [-9.48, 0.23, 31.28], [-9.48, 3.87, 29.95], [-1.99, 3.87, 28.96], [-0.32, 6.3, 28.96], [-7.81, 6.3, 27.86], [-7.82, 2.66, 26.67], [-0.31, 2.67, 25.44], [-8.55, 5.09, 25.68], [-9.51, 0.25, 24.41], [-9.23, 4.09, 23.43], [-7.08, 0.28, 20.78], [-7.81, 2.7, 21.78], [-0.72, 3.95, 20.84], [-1.15, 5.09, 33.3], [-3.6, 5.13, 32.12], [-2.04, 0.17, 32.12], [-2.82, 2.66, 31.28], [-2.82, 6.3, 29.95], [-5.32, 6.3, 28.96], [-3.65, 1.43, 28.96], [-1.15, 1.44, 27.86], [-1.15, 5.09, 26.67], [-3.75, 5.08, 25.7], [-2.03, 0.17, 25.43], [-2.8, 2.59, 24.43], [-2.87, 5.77, 23.37], [-3.16, 3.32, 21.62], [-9.38, 6.61, 21.81], [-1.77, 0.45, 20.98]], "relaxed_positions_A": [[-1.99, 3.67, 7.14], [-0.5, 0.02, 7.14], [-1.13, 1.88, 7.02], [-1.37, 5.53, 7.02], [-3.76, 0.6, 7.81], [-3.73, 4.25, 7.81], [-2.96, 6.08, 7.98], [-4.54, 2.43, 7.98], [-2.11, 1.33, 8.68], [-0.39, 4.97, 8.68], [-2.85, 3.82, 9.65], [-4.64, 0.17, 9.65], [-2.13, 6.39, 10.46], [-0.36, 2.74, 10.46], [-1.23, 4.57, 10.51], [-1.26, 0.92, 10.51], [-3.74, 3.41, 11.41], [-3.75, 7.06, 11.41], [-2.88, 1.58, 11.44], [-4.62, 5.22, 11.44], [-2.12, 4.18, 12.28], [-0.38, 0.53, 12.28], [-2.88, 6.58, 13.16], [-4.62, 2.93, 13.16], [-2.12, 1.88, 13.99], [-0.38, 5.52, 13.99], [-1.25, 0.04, 14.05], [-1.25, 3.69, 14.05], [-3.75, 6.2, 14.93], [-3.75, 2.56, 14.93], [-2.88, 4.37, 15.0], [-4.62, 0.72, 14.99], [-2.12, 6.95, 15.81], [-0.38, 3.32, 15.81], [-2.91, 2.04, 16.71], [-4.62, 5.72, 16.71], [-2.13, 4.68, 17.55], [-0.39, 1.04, 17.54], [-1.28, 2.84, 17.55], [-1.24, 6.49, 17.58], [-3.8, 1.66, 18.53], [-3.78, 5.35, 18.48], [-2.9, 7.17, 18.49], [-4.59, 3.5, 18.56], [-2.16, 2.43, 19.26], [-0.36, 6.1, 19.31], [-3.1, 5.43, 20.34], [-4.63, 1.05, 20.36], [-6.99, 3.67, 7.14], [-5.5, 0.02, 7.14], [-6.13, 1.88, 7.02], [-6.36, 5.53, 7.02], [-8.76, 0.6, 7.81], [-8.73, 4.25, 7.81], [-7.95, 6.08, 7.98], [-9.53, 2.43, 7.98], [-7.11, 1.33, 8.68], [-5.38, 4.97, 8.68], [-7.85, 3.82, 9.65], [-9.64, 0.17, 9.65], [-7.13, 6.39, 10.46], [-5.36, 2.74, 10.46], [-6.23, 4.57, 10.51], [-6.26, 0.92, 10.51], [-8.74, 3.41, 11.41], [-8.75, 7.06, 11.41], [-7.88, 1.58, 11.44], [-9.61, 5.22, 11.44], [-7.12, 4.18, 12.28], [-5.38, 0.53, 12.28], [-7.87, 6.58, 13.16], [-9.62, 2.93, 13.16], [-7.12, 1.88, 13.99], [-5.38, 5.52, 13.99], [-6.25, 0.04, 14.05], [-6.25, 3.69, 14.05], [-8.75, 6.2, 14.93], [-8.75, 2.56, 14.93], [-7.88, 4.37, 14.99], [-9.61, 0.72, 14.99], [-7.11, 6.96, 15.8], [-5.37, 3.32, 15.82], [-7.86, 2.08, 16.69], [-9.6, 5.72, 16.71], [-7.11, 4.68, 17.55], [-5.39, 1.03, 17.54], [-6.23, 2.85, 17.58], [-6.25, 6.49, 17.55], [-8.75, 1.71, 18.44], [-8.73, 5.34, 18.49], [-7.89, 7.16, 18.47], [-9.62, 3.53, 18.45], [-7.14, 2.43, 19.29], [-5.43, 6.13, 19.33], [-8.06, 5.1, 20.4], [-9.3, 1.42, 20.34], [-4.43, 0.04, 33.39], [-6.88, 0.09, 32.21], [-5.32, 2.42, 32.21], [-6.1, 4.9, 31.37], [-6.1, 1.25, 30.03], [-8.6, 1.25, 29.05], [-6.93, 3.68, 29.05], [-4.43, 3.68, 27.94], [-4.43, 0.04, 26.76], [-6.92, 0.05, 25.65], [-5.19, 2.43, 25.65], [-6.1, 4.96, 24.56], [-6.17, 1.11, 23.38], [-5.09, 6.16, 22.0], [-3.63, 0.94, 22.78], [-5.69, 3.88, 21.01], [-7.76, 2.47, 33.39], [-0.21, 2.52, 32.21], [-8.65, 4.85, 32.21], [-9.43, 0.04, 31.37], [-9.43, 3.68, 30.03], [-1.93, 3.68, 29.05], [-0.26, 6.11, 29.05], [-7.76, 6.12, 27.94], [-7.76, 2.47, 26.76], [-0.22, 2.38, 25.66], [-8.54, 4.93, 25.74], [-9.45, -0.02, 24.5], [-9.32, 3.75, 23.6], [-7.08, 0.23, 20.76], [-7.76, 2.61, 21.88], [-0.7, 3.99, 20.88], [-1.1, 4.91, 33.39], [-3.54, 4.95, 32.21], [-1.99, -0.01, 32.21], [-2.76, 2.47, 31.37], [-2.76, 6.12, 30.03], [-5.26, 6.11, 29.05], [-3.6, 1.25, 29.05], [-1.1, 1.25, 27.94], [-1.1, 4.9, 26.76], [-3.73, 4.92, 25.76], [-2.02, 0.09, 25.54], [-2.72, 2.53, 24.56], [-2.86, 5.81, 23.47], [-3.26, 3.2, 21.37], [-9.35, 6.6, 21.81], [-1.73, 0.46, 21.03]], "largest_force_eV_per_A": 0.069}, "notes_on_the_results": {"warnings": ["The joined cell has rearranged, moving an atom of Te in RhTe by 3.6 Å, and another search could end elsewhere."]}, "run_times": ["structure search with the learned potential PET-MAD and D3 (144 atoms): 372 s on 16 vCPUs (AMD EPYC).", "r²SCAN+rVV10 relaxation of a slab in our DFT code, 5 runs (48 to 144 atoms): 74 to 1,264 s each on 16 vCPUs (AMD EPYC, Intel Xeon).", "r²SCAN+rVV10 single point of a slab in our DFT code, 2 runs (144 atoms): 220 to 373 s each on 60 vCPUs (Intel Xeon).", "r²SCAN+rVV10 single point of a slab in our DFT code, 3 runs (48 to 96 atoms): 86 to 286 s each on 16 vCPUs (AMD EPYC, Intel Xeon)."]}